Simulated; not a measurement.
{"formula": "Ti4NiAu", "space_group": "P4/mmm", "property": "magnetic ordering temperature, exchange couplings and magnons", "method": {"name": "r²SCAN linear response, with a classical Monte Carlo", "program": "The DFT code and UppASD 6.0.2"}, "notes": ["The spins are turned slightly, with all the electrons free to relax, and the energy is mapped on E = −Σ J e·e over pairs of unit vectors, so a positive J favours parallel spins.", "The Curie–Weiss temperature is much rougher than an ordering temperature, and can have the wrong sign where couplings compete.", "A coupling's neighbours are the number of such pairs that an atom of its first site has, on average.", "An element's sites are numbered as they come in the structure.", "The values leave out spin–orbit coupling."], "caution": "Some of these results are doubtful; see the notes after them.", "values": {"neel_temperature_K": 40, "mean_field_temperature_K": 60, "curie_weiss_temperature_K": -48, "model_keeps_the_order": true, "magnon_bandwidth_meV": 123, "fastest_magnon_speed_km_per_s": null, "mean_spins_with_what_they_induce_μB": {"Ni": 0.31}, "chief_couplings": [{"pair": "Ni–Ni", "distance_Å": 2.99, "neighbours": 4, "spins": "opposed", "J_meV": -3.24}, {"pair": "Ni–Ni", "distance_Å": 4.23, "neighbours": 4, "spins": "parallel", "J_meV": 0.51}, {"pair": "Ni–Ni", "distance_Å": 5.98, "neighbours": 4, "spins": "parallel", "J_meV": -0.49}, {"pair": "Ni–Ni", "distance_Å": 8.97, "neighbours": 4, "spins": "opposed", "J_meV": -0.23}, {"pair": "Ni–Ni", "distance_Å": 11.37, "neighbours": 8, "spins": "parallel", "J_meV": 0.07}, {"pair": "Ni–Ni", "distance_Å": 11.96, "neighbours": 4, "spins": "parallel", "J_meV": 0.22}]}, "structure": {"cell": {"a": 2.99, "c": 10.559}, "sites": [["Ti", "2g", 0, 0, 0.3187], ["Ti", "2h", 0.5, 0.5, 0.1447], ["Ni", "1a", 0, 0, 0], ["Au", "1d", 0.5, 0.5, 0.5]], "relaxed_in": "r²SCAN", "starting_structure": "a calculated one from the Open Quantum Materials Database"}, "ground_state": {"method": "r²SCAN", "program": "dft", "energy_above_hull_meV_per_atom": 64, "magnetic_order": "antiferromagnetic", "kind_of_order_is_decided_in_this_method": false}, "notes_on_the_results": {"notes": ["In this calculation it is a metal. The moment on Ti1 (0.19 μB) counts as induced, and not as a spin. Induced moments are by Hirshfeld's partitioning.", "All of one atom's couplings add up to: Ni +15.4 meV. In such a sum each counts as positive where it favours this order. The model fades them out between 12 and 24 Å, and each sum is of the faded ones, though the chief couplings are given whole. In the model, parallel spins lie 14 meV per spin above this order, with the structure held.", "In the model this order is stable against every small turn, so no spiral, canting or other order lies lower.", "Moments this small change their size as they turn, which the model leaves out, so the temperatures may be wrong by a factor of two or more.", "The magnons are from linear spin-wave theory without anisotropy. The long waves' speed in the slowest direction couldn't be settled. The higher magnons would be broadened by the electrons' spin flips. The model holds these small moments at a fixed size, so its magnons may be far off.", "The response is on a k-mesh of 486 points, with a smearing of 0.1 eV.", "A metal's distant couplings converge slowly. In our test on 142 metals of up to 16 atoms, by the force theorem, a k-mesh 1.5 times as fine, with the couplings faded out by 36 Å, changed the mean-field temperature by a median 1%. It changed those stiffnesses and magnon speeds that we would give as values by a median 3%, and one in ten by over 14%, and it reversed the order's stability against small turns in 9 of the metals.", "The state that began with all its spins parallel has lost its moments, and lies 5.0 meV per spin above this order in r²SCAN, which is far less than parallel spins do in the model. The long magnons' speed rests on that energy, so the model's, 43 km/s, isn't given as a value.", "The remaining notes are on the crystal's structure and ground state.", "The magnetic order is undecided, since the lowest states are too close to rank with confidence. Only some starts reach its moments, and DFT often gives such a metal moments that the real one lacks, so this one's may not be real."]}, "run_times": {"this_property": ["r²SCAN single point (12 atoms, 100 k-points, spin-polarised, light settings): 13 s on 4 vCPUs (AMD EPYC).", "r²SCAN single point with exchange couplings (12 atoms, 486 k-points, spin-polarised): 8.6 min on 8 vCPUs (Intel Xeon).", "UppASD, classical Heisenberg Monte Carlo temperature scan with the model's ground state and spin waves (2 spins and 608 couplings per cell, supercells of some thousands of spins): 4.0 min on 2 vCPUs (AMD EPYC).", "Together these used 78 vCPU-minutes."]}}